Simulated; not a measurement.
{"formula": "Zr6PtAs2", "space_group": "P-62m", "property": "optical response and colour of a metal", "method": {"name": "r²SCAN", "program": "dft", "known_error": "In our tests on 21 metals, its reflectance near 633 nm missed the measured one by 4 percentage points in the median, but by 19 to 28 in copper, TiN and AuAl₂, and in an earlier test by 38 in VN."}, "notes": ["The spectrum is that of independent particles, without local fields or spin–orbit coupling. The free electrons' damping isn't calculated, but taken as 0.1 eV. The transitions between bands are smeared by 0.1 eV, and their lifetimes, which would smooth peaks and dips, are left out.", "A reflectance is a flat surface's at normal incidence, and the colour is that of its mirror reflection in daylight. They and ε are means over polarisations. The film is free-standing and has that mean ε, and the sunlight is AM1.5G. The sphere is far smaller than the wavelength, and a value for a range is a mean over photon energy.", "The lowest plasmon is taken as the first energy at which ε₁ rises through zero with an ε₂ under 2, or under 5 if that zero is sharp. The strongest peak of energy loss can lie far higher. Over 8 eV ε₁ often grazes zero, so the plasmon can be many eV wide, and another zero could have counted. Its energy hasn't been tested against measurement."], "values": {"unscreened_plasma_energy_of_free_electrons_eV": 3.24, "least_unscreened_plasma_energy_over_polarisations_eV": 2.25, "polarisation_of_plasmon_and_onset": "along c", "lowest_plasmon_eV": 17.91, "interband_onset_eV": null, "reflectance_percent": {"450 nm": 52, "550 nm": 57, "633 nm": 57, "650 nm": 58}, "permittivity_at_633_nm": {"ε1": -1.5, "ε2": 22}, "interband_ε2": {"0.5 eV": 67, "0.75 eV": 41, "1 eV": 32, "1.25 eV": 33, "1.5 eV": 35, "2 eV": 21, "3 eV": 13, "5 eV": 11}, "plasmonic_quality_−ε1/ε2_at_633_nm": 0.07, "colour_CIELAB": {"L*": 80, "a*": -2, "b*": 5, "C*": 5}, "sunlight_absorbed_by_an_opaque_piece_percent": 42, "daylight_through_a_10_nm_film_percent": 21, "width_of_hyperbolic_range_eV": 0.0, "absorption_of_a_small_sphere_in_water_um2_per_um3": {"400 to 700 nm": 15, "700 to 1350 nm": 4.0}, "mean_interband_ε2_from_800_to_2500_nm": 38}, "structure": {"cell": {"a": 7.557, "c": 3.677}, "sites": [["Zr", "3f", 0.414, 0, 0], ["Zr", "3g", 0.7418, 0, 0.5], ["Pt", "1a", 0, 0, 0], ["As", "2d", "1/3", "2/3", 0.5]], "relaxed_in": "r²SCAN", "starting_structure": "a calculated one from the Open Quantum Materials Database"}, "ground_state": {"method": "r²SCAN", "program": "dft", "energy_above_hull_meV_per_atom": 23, "magnetic_order": "none"}, "notes_on_the_results": {"notes": ["The free electrons' plasma energy is 3.24 eV (2.3 across c and 4.6 along c). The plasmon is given for light polarised along c, where the crystal conducts best. That polarisation's ε₁ first rises through zero at 1.03 eV, but with an ε₂ of 31 that is too damped to count as a plasmon. The lowest zero that is sharp, or has little loss, is the plasmon at 17.91 eV.", "For light polarised along c, the ε₂ of the transitions between bands is already over 1 at 0.3 eV, the lowest energy that is looked at, so no onset is given. A clear window, in which it stays under 1 just above the plasmon, is looked for only where the plasmon lies under 5 eV.", "At 633 nm, by axis, ε is 2.6 + 22i across c and −9.6 + 22i along c. Depending on the polarisation, it reflects 53% across c and 65% along c, a contrast of 12 points.", "The absorption of a small sphere of it in water has no strong, clear peak between 0.5 and 5 eV, but rises to 45 μm² per μm³ by 5 eV. The sphere's plasmon needs ε₁ near −3.5 and a small ε₂.", "From 1.27 eV to 2.59 eV, ε₁ is negative for one polarisation and positive for another, and that is the widest of several such stretches. But to count as hyperbolic it has to be larger in size than ε₂ in both, and no such range is 0.05 eV wide. Within that stretch it comes nearest at 2.04 eV, where ε is 4.3 + 22i across c and −7.8 + 20i along c."]}, "run_times": {"this_property": ["r²SCAN single point with independent-particle optics (9 atoms, 432 k-points, 150 bands, k·p interpolation between the k-points): 95 s on 4 vCPUs (AMD EPYC)."]}}